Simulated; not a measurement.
{"formula": "TiAg2Zn4", "space_group": "Cmmm", "property": "Bader charges", "method": {"name": "r²SCAN, with Bader's analysis of the density", "program": "our DFT code", "known_error": "In our tests on over 100 crystals, our DFT code's and VASP's mean charges of an element differed by 0.01 e in the median, and by about 0.3 e at most, in perchlorates, where our DFT code's match a calculation with all the electrons."}, "notes": ["Sites are numbered by element in the order of the structure's list, and are given only where an element's atoms differ by 0.05 e or more.", "A Bader charge is not an oxidation state: in a salt it's usually smaller, and in an alloy it also counts how the atoms share the space.", "Our own script averages the atoms' charges, and gives any maximum of the density on a bond between two like atoms of a non-metal or metalloid to those atoms.", "The remaining notes are on the crystal's structure and ground state.", "r²SCAN can give a metal moments that are too large, or that the real one lacks, and can choose the wrong order."], "caution": "Some of these results are doubtful; see the notes after them.", "structure": {"cell": {"a": 2.855, "b": 27.105, "c": 2.811}, "sites": [["Ti", "2a", 0, 0, 0], ["Ag", "4j", 0, 0.2953, 0.5], ["Zn", "4i", 0, 0.1348, 0], ["Zn", "4j", 0, 0.429, 0.5]], "relaxed_in": "r²SCAN", "starting_structure": "a calculated one from the Alexandria database"}, "values": {"mean_charges_e": null}, "ground_state": {"method": "r²SCAN", "program": "our DFT code", "energy_above_hull_meV_per_atom": 81, "magnetic_order": "ferromagnetic", "kind_of_order_is_decided_in_this_method": false}, "notes_on_the_results": {"notes": ["A run for this analysis departs from the ground state's: a moment differs by 1.04 μB. So one of the two isn't converged, or they are in different states. For that reason its figures, which follow, don't count as the crystal's values.", "Bader charges, in e, as each element's mean: Ti +0.96, Ag −0.12 and Zn −0.18.", "Where an element's atoms differ, their charges by site are: Zn1 +0.12 and Zn2 −0.48.", "The atoms' regions have mean volumes, in Å³, of: Ti 12.4, Ag 18.3 and Zn 14.9.", "The remaining notes are on the crystal's structure and ground state.", "The magnetic order is undecided, since the lowest states are too close to rank with confidence."]}, "run_times": {"this_property": ["Our DFT code, r²SCAN single point with Bader charges, 2 runs (7 atoms, 1,280 k-points, spin-polarised): 78 to 94 s each on 16 vCPUs (AMD EPYC)."]}}